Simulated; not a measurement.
{"formula": "Tl3AgTe2", "space_group": "P2_1/c", "property": "electric field gradients and quadrupole couplings", "method": {"name": "r²SCAN+rVV10", "program": "dft", "known_error": "In our tests on 74 crystals, 83 quadrupole couplings of various elements lay typically 10% from the measured ones, and within 25% four times in five, though small ones can be far off."}, "notes": ["The gradients are for atoms at rest. Vzz is the tensor's principal value of largest size. A site's number counts its element's sites in the structure's order.", "Spin–orbit coupling is left out, which can move the gradients at and beside Tl and Te. In our tests it moved some heavy elements' by next to nothing, and Bi's in Bi₂Se₃ by over half.", "We haven't compared a gradient at Tl1, Tl2 and Tl3 with measurement, so the known error doesn't cover it.", "The remaining notes are on the crystal's structure and ground state.", "r²SCAN+rVV10 puts Cu's and Ag's filled d levels too high, so such a compound's gap is typically 0.6 to 1.1 eV too narrow, and can close.", "With spin–orbit coupling a gap in r²SCAN+rVV10 is usually too narrow, so it needn't be nearer the real one than the gap without."], "caution": "Some of these results are doubtful; see the notes after them.", "values": {"sites": {"Tl1": {"Vzz_1e21_V_per_m2": 3.94, "asymmetry": 0.28}, "Tl2": {"Vzz_1e21_V_per_m2": -6.14, "asymmetry": 0.84}, "Tl3": {"Vzz_1e21_V_per_m2": -5.18, "asymmetry": 0.28}, "Ag": {"Vzz_1e21_V_per_m2": 3.93, "asymmetry": 0.24, "Vzz_axis": "at 90° to its shortest bond (to Te)"}, "Te1": {"Vzz_1e21_V_per_m2": 7.3, "asymmetry": 0.83}, "Te2": {"Vzz_1e21_V_per_m2": -6.71, "asymmetry": 0.54}}}, "structure": {"cell": {"a": 11.106, "b": 7.473, "c": 9.857, "beta": 116.29}, "sites": [["Tl", "4e", 0.0872, 0.2126, 0.1676], ["Tl", "4e", 0.2643, 0.0087, 0.5354], ["Tl", "4e", 0.2879, 0.0144, 0.9871], ["Ag", "4e", 0.4046, 0.6661, 0.8235], ["Te", "4e", 0.1251, 0.7316, 0.6897], ["Te", "4e", 0.4629, 0.2295, 0.3547]], "relaxed_in": "r²SCAN+rVV10", "starting_structure": "a measured one from the Crystallography Open Database"}, "ground_state": {"method": "r²SCAN+rVV10", "program": "dft", "energy_above_hull_meV_per_atom": 0, "magnetic_order": "none"}, "notes_on_the_results": {"notes": ["By Löwdin's projections, Ag's d orbitals hold 9.87 electrons, and dxy + dx²−y² − (dxz + dyz)/2 − dz² is −0.02, with z along the axis of Vzz. These counts move charge from anions to cations, so they compare only between sites with like neighbours, and to about 0.03 electron. A positive imbalance makes Vzz more positive, but uneven p orbitals, which aren't counted, often outweigh it.", "Where the asymmetry is near 1, Vzz's sign and axis say little.", "The remaining notes are on the crystal's structure and ground state.", "The ground state's band edges weren't searched for again with spin–orbit coupling, so its gap with that may be too wide."]}, "run_times": {"this_property": ["r²SCAN+rVV10 single point with electric field gradients (24 atoms, 64 k-points): 31 s on 16 vCPUs (AMD EPYC).", "r²SCAN+rVV10 single point (24 atoms, 64 k-points): 45 s on 16 vCPUs (AMD EPYC).", "Together these used 20 vCPU-minutes."]}}